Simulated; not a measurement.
{"formula": "Sc4RhAg3", "space_group": "P4/mmm", "property": "plasma frequency and Fermi velocity", "method": {"name": "r²SCAN", "program": "The DFT code and BoltzTraP2 26.3.1", "known_error": "In our tests on 28 metals, its plasma frequencies missed the measured ones by 13% in the median and were mostly too high, most of all in the magnets Fe and FeSn, at 1.7 and 2.6 times the measured."}, "notes": ["BoltzTraP2 interpolated the bands from 360 irreducible k-points. The sums over the Fermi surface are at 300 K, without spin–orbit coupling. The plasma frequency is Drude's, unscreened. All electrons are taken to have one mean free path λ, which isn't calculated. Correlations that make electrons heavier are left out."], "structure": {"cell": {"a": 3.322, "c": 13.803}, "sites": [["Sc", "2g", 0, 0, 0.1124], ["Sc", "2g", 0, 0, 0.3711], ["Rh", "1c", 0.5, 0.5, 0], ["Ag", "1d", 0.5, 0.5, 0.5], ["Ag", "2h", 0.5, 0.5, 0.2431]], "relaxed_in": "r²SCAN", "starting_structure": "a calculated one from the Alexandria database"}, "values": {"plasma_frequency_eV": 5.25, "rms_fermi_velocity_1e5_m_per_s": 5.3, "resistivity_times_mean_free_path_1e-16_ohm_m2": 10.0, "lowest_plasma_frequency_eV": 5.18, "highest_plasma_frequency_eV": 5.28, "resistivity_times_mean_free_path_along_best_axis_1e-16_ohm_m2": 9.74, "resistivity_times_mean_free_path_along_worst_axis_1e-16_ohm_m2": 10.6}, "ground_state": {"method": "r²SCAN", "program": "dft", "energy_above_hull_meV_per_atom": 13, "magnetic_order": "none"}, "notes_on_the_results": {"notes": ["The plasma frequency is 5.28 eV in the ab plane and 5.18 along c, with a root mean square of 5.25. On their own k-mesh, these sums have 0.71 states per eV and atom at the Fermi level.", "The resistivity times λ is 9.74 × 10⁻¹⁶ Ω m² in the ab plane and 10.6 along c, with a harmonic mean of 10.0."]}, "run_times": {"this_property": ["r²SCAN single point with band energies, 2 runs (8 atoms, 288 k-points): 16 s (bands at 63 k-points) and 22 s (bands at 144 k-points) on 4 vCPUs (AMD EPYC).", "r²SCAN single point with band energies, 3 runs (8 atoms, 288 k-points): from 11 s (bands at 360 k-points) to 16 s (bands at 320 k-points) on 16 vCPUs (AMD EPYC), summing to 39 s.", "BoltzTraP2, band interpolation and Boltzmann transport, 3 runs (8 atoms, 8 bands): from 6 s (63 irreducible k-points) to 10 s (360 irreducible k-points) on 4 vCPUs (AMD EPYC), summing to 23 s.", "Together these used 14 vCPU-minutes."]}}